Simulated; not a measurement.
{"material": "Al0.75Sc0.25N with La on 2.08% of the cation sites, stress-free", "series": ["Al0.75Sc0.25N with 1 X on cation sites, in a cell of 48 formula units, stress-free: the element X changes", "Wurtzites with 1 La on cation sites, in a cell of 48 formula units, stress-free: the host changes", "Al0.75Sc0.25N with n La on cation sites, in a cell of 48 formula units, stress-free: the number n changes"], "method": "Plane-wave PAW DFT in our DFT code, with static nuclei, in a neutral periodic cell of 48 formula units, Al35Sc12LaN48. Structures were searched with the learned potential PET-MAD, which also proposed the steps, and relaxed on r²SCAN+rVV10's forces at the k-point (¼, ¼, ¼). Values in r²SCAN, PBEsol and LDA are each relaxed again in that functional, on its own lattice, and HSE06's are single points on the r²SCAN+rVV10 structures. Energies, gaps and charges are taken on four k-points that include Γ, after a search for lower electronic states, which also tries spin in the main method, and in the others if the gap is narrow. A gap is between the last filled and the first empty level there, a defect's included. The smooth cutoff is centred at 570 eV, or 510 eV in HSE06. The cell's size and c/a are free, and it keeps its hexagonal shape. The cations are in one fixed quasi-random arrangement. Coordinations are Hoppe's effective ones, with their weighted bond lengths. The dopants' and vacancies' sites aren't searched again in the reversed state, so it can differ in energy. Uniform reversal is a climbing elastic band on which the columns of atoms along c are held in step. The atoms are otherwise free. A barrier is its top over the starting state. That top wasn't tested for a second unstable direction, so a lower way may lie beside it. The polarisation is half the charge that a reversal moves along c, by Berry phases. Those phases, and the images' and the reversed state's energies, are at (¼, ¼, ¼). The steepest slope is the field along c at which the band's own path would run downhill throughout. Nothing is relaxed in a field, so it only estimates the intrinsic coercive field. Real films switch by nuclei and moving walls, at lower fields. The free path holds no atoms, and its barrier depends on the cell's size. It was searched with PET-MAD, on which its way between the saddles rests. The other methods have only the saddle that is highest in the main one.", "known_errors": ["The checks against measurements give mean differences, for r²SCAN+rVV10 unless another method is named. Our marks were set beforehand. A value's is in brackets, and changes between compositions or stresses have to be within 50% of their size, with 80% going the right way.", "The polarisation, against the remanent one of AlScN, AlBN, AlYN, AlGdN, GaScN and ZnMgO films: 7% off on 15 values (mark 10%); the changes are 37% off; 6 of 6 go the right way. This met our marks.", "The steepest slope of a uniform reversal's energy against its polarisation, in stress-free cells, against alloy films' coercive fields: 4.0 times as large on 9 values (mark 50%). This missed our marks. In clamped AlScN it's 6 times. Films switch by nuclei and moving walls.", "That slope's relative changes, against those of coercive fields: the changes are 39% off; 12 of 14 go the right way. This met our marks.", "Barriers have no measured values. Other dopants weren't checked, nor the effects of vacancies.", "VASP's r²SCAN+rVV10 differs by 1% on 6 barriers (of 228 meV per formula unit on average).", "In undoped crystals, on 24 barriers (of 409 meV per formula unit on average), the differences from the RPA are 3% for r²SCAN+rVV10, 4% for r²SCAN, 8% for PBEsol, 4% for LDA and 2% for HSE06.", "The free path is searched twice, the second time harder, and the lower sound one is kept. ", "Our DFT code warns that the Berry phases' mesh is coarse, but 2×2×4 k-points changed 7 polarisations by 0.2% at most.", "Another quasi-random arrangement of the dopants changed 12 uniform barriers by 4% on average, and 19 meV per formula unit at most."], "starting_state": {"r²SCAN+rVV10": {"a_A": 3.234, "c_A": 5.033, "c_over_a": 1.556, "mean_u": 0.3905, "least_and_most_buckling_of_a_column_A": [0.34, 0.65], "volume_per_cation_site_A3": 22.79, "by_element": {"Al": {"coordination": 4.0, "bond_A": 1.905, "bader_charge_e": 2.49}, "Sc": {"coordination": 4.0, "bond_A": 2.077, "bader_charge_e": 1.88}, "La": {"coordination": 4.0, "bond_A": 2.307, "bader_charge_e": 1.78}, "N": {"coordination": 3.8, "bond_A": 1.935, "bader_charge_e": -2.33}}}, "gap_eV": {"r²SCAN+rVV10": 3.63, "HSE06": 4.51}}, "uniform_reversal": {"by the layered hexagonal structure": {"motion": "Each buckled layer flattens, and buckles the other way.", "polarisation_uC_per_cm2": {"r²SCAN+rVV10": 116.7, "r²SCAN": 116.9, "PBEsol": 115.3, "LDA": 116.4}, "steepest_slope_as_a_field_there_and_back_MV_per_cm": {"r²SCAN+rVV10": [19.1, 17.8], "r²SCAN": [20.2, 19.0], "PBEsol": [14.9, 14.0], "LDA": [14.7, 13.7]}, "r²SCAN+rVV10": {"anions'_mean_travel_against_the_cations_A": 1.111, "effective_charge_of_an_anion_over_that_travel_e": -2.99, "images": {"charge_switched_uC_per_cm2": [0.0, 7.9, 19.9, 37.5, 62.6, 96.3, 142.5, 163.8, 184.3, 202.4, 216.0, 226.0, 233.4], "largest_force_left_eV_per_A": 0.04}}, "top": {"r²SCAN+rVV10": {"a_A": 3.399, "c_A": 4.348, "c_over_a": 1.279, "mean_u": 0.523, "least_and_most_buckling_of_a_column_A": [-0.11, -0.07], "volume_per_cation_site_A3": 21.76, "by_element": {"Al": {"coordination": 4.3, "bond_A": 1.957, "bader_charge_e": 2.51}, "Sc": {"coordination": 4.7, "bond_A": 2.102, "bader_charge_e": 1.88}, "La": {"coordination": 4.8, "bond_A": 2.3, "bader_charge_e": 1.76}, "N": {"coordination": 4.3, "bond_A": 1.988, "bader_charge_e": -2.34}}}, "gap_eV": {"r²SCAN+rVV10": 2.19, "HSE06": 3.02}}}}, "r²SCAN+rVV10_structure_at_the_top_by_the_layered_hexagonal_structure": {"cell_A": [[10.198, 0.0, 0.0], [0.0, 11.776, 0.0], [0.0, 0.0, 8.696]], "fractional_positions": {"Al": "0.9964 0.0049 0.9657; 0.1576 0.2493 0.9678; 0.9987 0.1642 0.2188; 0.1665 0.4033 0.2114; 0.9964 0.0039 0.4683; 0.1597 0.2480 0.4650; 0.9963 0.1666 0.7149; 0.1588 0.4104 0.7207; 0.9944 0.4905 0.9476; 0.1640 0.9283 0.2209; 0.9965 0.4883 0.4838; 0.1655 0.7582 0.4741; 0.9937 0.6643 0.7129; 0.1593 0.9230 0.7125; 0.3318 0.1715 0.2163; 0.4996 0.4161 0.2155; 0.5056 0.2505 0.4626; 0.3296 0.4965 0.9652; 0.5064 0.7478 0.9582; 0.5040 0.9202 0.2192; 0.5058 0.7534 0.4746; 0.5073 0.9166 0.7149; 0.8367 0.2477 0.9589; 0.6705 0.1635 0.2250; 0.6708 0.0002 0.4662; 0.8337 0.2449 0.4742; 0.6714 0.1634 0.7103; 0.8307 0.4130 0.7133; 0.6711 0.5046 0.9672; 0.8303 0.7525 0.9488; 0.8360 0.9251 0.2238; 0.6697 0.4996 0.4653; 0.8304 0.7573 0.4825; 0.6726 0.6685 0.7113; 0.8366 0.9218 0.7104", "Sc": "0.1613 0.7566 0.9593; 0.3328 0.9997 0.9692; 0.5077 0.2527 0.9764; 0.3360 0.0005 0.4674; 0.3307 0.1727 0.7184; 0.5078 0.4188 0.7197; 0.3389 0.6697 0.2184; 0.3265 0.4918 0.4668; 0.3339 0.6688 0.7161; 0.6745 0.9970 0.9699; 0.8303 0.4029 0.2200; 0.6654 0.6733 0.2219", "La": "0.9982 0.6603 0.2177", "N": "0.9994 0.0041 0.2303; 0.1637 0.2432 0.2263; 0.9995 0.1653 0.4798; 0.1538 0.4052 0.4848; 0.9975 0.0049 0.7280; 0.1503 0.2512 0.7322; 0.9959 0.1674 0.9784; 0.1602 0.4146 0.9725; 0.0082 0.4704 0.2375; 0.1810 0.7731 0.2377; 0.9992 0.6628 0.4982; 0.1537 0.9201 0.4804; 0.9963 0.4930 0.7196; 0.1551 0.7601 0.7200; 0.9831 0.6557 0.9478; 0.1534 0.9274 0.9792; 0.3366 0.0060 0.2273; 0.5037 0.2488 0.2324; 0.3327 0.1810 0.4729; 0.5116 0.4129 0.4739; 0.3345 0.9911 0.7256; 0.5152 0.2447 0.7263; 0.3233 0.1768 0.9832; 0.5030 0.4297 0.9820; 0.3279 0.4840 0.2213; 0.5011 0.7645 0.2355; 0.3344 0.6752 0.4791; 0.5144 0.9144 0.4811; 0.3201 0.4914 0.7332; 0.5144 0.7547 0.7237; 0.3422 0.6634 0.9746; 0.5031 0.9051 0.9787; 0.6677 0.0019 0.2342; 0.8345 0.2323 0.2374; 0.6671 0.1641 0.4764; 0.8281 0.4114 0.4859; 0.6710 0.0010 0.7225; 0.8326 0.2466 0.7211; 0.6821 0.1696 0.9838; 0.8318 0.4111 0.9681; 0.6579 0.4968 0.2278; 0.8221 0.7726 0.2422; 0.6680 0.6647 0.4845; 0.8355 0.9235 0.4819; 0.6815 0.5086 0.7304; 0.8312 0.7576 0.7149; 0.6711 0.6695 0.9699; 0.8482 0.9099 0.9775"}}, "run_times": ["one route's r²SCAN+rVV10 relaxations and elastic bands in our DFT code, with starts and steps from PET-MAD (96 atoms): 776 s on 8 vCPUs (AMD EPYC).", "a search for paths with PET-MAD, and its r²SCAN+rVV10 saddles in our DFT code, 2 runs (96 atoms): 2,709 to 6,426 s each on 16 vCPUs (Intel Xeon).", "r²SCAN+rVV10 single points in our DFT code, with a search for lower electronic states and Bader charges (96 atoms): 445 s on 16 vCPUs (AMD EPYC).", "the phases, bands and saddle relaxed again in r²SCAN, in our DFT code, with steps from PET-MAD (96 atoms): 457 s on 8 vCPUs (AMD EPYC).", "r²SCAN single points in our DFT code, with a search for lower electronic states (96 atoms): 154 s on 16 vCPUs (AMD EPYC).", "the phases, bands and saddle relaxed again in PBEsol, in our DFT code, with steps from PET-MAD (96 atoms): 468 s on 8 vCPUs (AMD EPYC).", "PBEsol single points in our DFT code, with a search for lower electronic states (96 atoms): 63 s on 16 vCPUs (AMD EPYC).", "the phases, bands and saddle relaxed again in LDA, in our DFT code, with steps from PET-MAD (96 atoms): 497 s on 8 vCPUs (AMD EPYC).", "LDA single points in our DFT code, with a search for lower electronic states (96 atoms): 48 s on 16 vCPUs (AMD EPYC).", "HSE06 single points in our DFT code, with a search for lower electronic states (96 atoms): 44 s on one H200.", "r²SCAN+rVV10 single points in our DFT code, with a search for lower electronic states and Berry phases (96 atoms): 278 s on 16 vCPUs (AMD EPYC).", "r²SCAN single points in our DFT code, with a search for lower electronic states and Berry phases (96 atoms): 271 s on 16 vCPUs (Intel Xeon).", "PBEsol single points in our DFT code, with a search for lower electronic states and Berry phases (96 atoms): 77 s on 16 vCPUs (AMD EPYC).", "LDA single points in our DFT code, with a search for lower electronic states and Berry phases (96 atoms): 68 s on 16 vCPUs (AMD EPYC)."]}